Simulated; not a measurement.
{"formula": "TiTa5C4", "space_group": "C2/m", "property": "optical response and colour of a metal", "method": {"name": "r²SCAN", "program": "dft", "known_error": "In our tests on 21 metals, its reflectance near 633 nm missed the measured one by 4 percentage points in the median, but by 19 to 28 in copper, TiN and AuAl₂, and in an earlier test by 38 in VN."}, "notes": ["The spectrum is that of independent particles, without local fields or spin–orbit coupling. The free electrons' damping isn't calculated, but taken as 0.1 eV. The transitions between bands are smeared by 0.1 eV, and their lifetimes, which would smooth peaks and dips, are left out.", "A reflectance is a flat surface's at normal incidence, and the colour is that of its mirror reflection in daylight. They and ε are means over polarisations. The film is free-standing and has that mean ε, and the sunlight is AM1.5G. The sphere is far smaller than the wavelength, and a value for a range is a mean over photon energy.", "The lowest plasmon is taken as the first energy at which ε₁ rises through zero with an ε₂ under 2, or under 5 if that zero is sharp. The strongest peak of energy loss can lie far higher. Over 8 eV ε₁ often grazes zero, so the plasmon can be many eV wide, and another zero could have counted. Its energy hasn't been tested against measurement."], "structure": {"cell": {"a": 13.586, "b": 3.095, "c": 6.184, "beta": 103.61}, "sites": [["Ti", "2a", 0, 0, 0], ["Ta", "2c", 0, 0, 0.5], ["Ta", "4i", 0.3342, 0, 0.6731], ["Ta", "4i", 0.3355, 0, 0.1589], ["C", "4i", 0.1653, 0, 0.0838], ["C", "4i", 0.4973, 0, 0.7506]], "relaxed_in": "r²SCAN", "starting_structure": "a calculated one from the Alexandria database"}, "values": {"unscreened_plasma_energy_of_free_electrons_eV": 3.31, "least_unscreened_plasma_energy_over_polarisations_eV": 2.37, "polarisation_of_plasmon_and_onset": "in the direction in which the crystal conducts best", "lowest_plasmon_eV": 23.2, "interband_onset_eV": null, "reflectance_percent": {"450 nm": 47, "550 nm": 49, "633 nm": 51, "650 nm": 51}, "permittivity_at_633_nm": {"ε1": 6.0, "ε2": 21}, "interband_ε2": {"0.5 eV": 38, "0.75 eV": 34, "1 eV": 28, "1.25 eV": 26, "1.5 eV": 27, "2 eV": 20, "3 eV": 17, "5 eV": 11}, "colour_CIELAB": {"L*": 76, "a*": 0, "b*": 2, "C*": 2}, "sunlight_absorbed_by_an_opaque_piece_percent": 47, "daylight_through_a_10_nm_film_percent": 23, "width_of_hyperbolic_range_eV": 0.0, "absorption_of_a_small_sphere_in_water_um2_per_um3": {"400 to 700 nm": 12, "700 to 1350 nm": 4.5}, "mean_interband_ε2_from_800_to_2500_nm": 30}, "ground_state": {"method": "r²SCAN", "program": "dft", "energy_above_hull_meV_per_atom": 77, "magnetic_order": "none"}, "notes_on_the_results": {"notes": ["The free electrons' plasma energy is 3.31 eV (4.0 along b, 3.4 along c and 2.4 perpendicular to the bc plane). The plasmon is given for light polarised in the direction in which the crystal conducts best. That polarisation's ε₁ first rises through zero at 1.12 eV, but with an ε₂ of 25 that is too damped to count as a plasmon. The lowest zero that is sharp, or has little loss, is the plasmon at 23.20 eV.", "For light polarised in the direction in which the crystal conducts best, the ε₂ of the transitions between bands is already over 1 at 0.3 eV, the lowest energy that is looked at, so no onset is given. A clear window, in which it stays under 1 just above the plasmon, is looked for only where the plasmon lies under 5 eV.", "The absorption of a small sphere of it in water has no strong, clear peak between 0.5 and 5 eV, but rises to 40 μm² per μm³ by 5 eV. The sphere's plasmon needs ε₁ near −3.5 and a small ε₂.", "From 5.11 eV to 6.66 eV, ε₁ is negative for one polarisation and positive for another, and that is the widest of several such stretches. But to count as hyperbolic it has to be larger in size than ε₂ in both, and no such range is 0.05 eV wide. Within that stretch it comes nearest at 5.81 eV, where ε is −1.3 + 10i along b and 1.3 + 10i nearly perpendicular to the bc plane."]}, "run_times": {"this_property": ["r²SCAN single point with independent-particle optics (10 atoms, 525 k-points, 71 empty bands): 7.6 min on 16 vCPUs (AMD EPYC)."]}}